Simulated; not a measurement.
{"formula": "RbVO2(SO4)·3H2O", "space_group": "P2_1", "property": "effective masses", "method": {"name": "r²SCAN without spin–orbit coupling or phonons, as the bare bands' conductivity masses, averaged over each edge's carriers at 300 K", "program": "The DFT code and BoltzTraP2 26.3.1"}, "notes": ["A carrier's mass is the harmonic mean over directions.", "The distance to the next band is the least at one k-point, among the states within 0.1 eV of the edge.", "A density-of-states mass gives the effective density of states at 300 K, and can lie under the conductivity mass where a band isn't parabolic.", "Values are capped at 50 mₑ. A heavier mass is only rough, and the interpolation's noise can make it far too light.", "Coordinates of k are in the reciprocal axes of the conventional cell.", "The remaining notes are on the crystal's structure and ground state.", "In a chromate or an alkali metal's vanadate, the gap in r²SCAN can be too wide, as four were by 15 to 23% in our tests."], "caution": "Some of these results are doubtful; see the notes after them.", "structure": {"cell": {"a": 6.217, "b": 9.854, "c": 6.709, "beta": 108.01}, "sites": [["Rb", "2a", 0.1933, -0.0026, 0.1858], ["V", "2a", 0.1196, 0.3441, 0.3781], ["H", "2a", 0.0259, 0.11, 0.6513], ["H", "2a", 0.191, 0.612, 0.2665], ["H", "2a", 0.2755, 0.5536, 0.6914], ["H", "2a", 0.3176, 0.4204, 0.8173], ["H", "2a", 0.3909, 0.688, 0.0752], ["H", "2a", 0.4663, 0.1974, 0.6925], ["S", "2a", 0.4182, 0.8482, 0.7333], ["O", "2a", 0.0427, 0.2898, 0.1408], ["O", "2a", 0.066, 0.5547, 0.2842], ["O", "2a", 0.1785, 0.2055, 0.5218], ["O", "2a", 0.1829, 0.8759, 0.589], ["O", "2a", 0.2202, 0.4607, 0.6883], ["O", "2a", 0.38, 0.7091, 0.2129], ["O", "2a", 0.4374, 0.3908, 0.3995], ["O", "2a", 0.4447, 0.7032, 0.7822], ["O", "2a", 0.4672, 0.9322, 0.9198]], "relaxed_in": "r²SCAN", "starting_structure": "a calculated one from the Materials Project"}, "values": {"electron_mass_mₑ": 5.8, "electron_masses_by_direction_mₑ": {"at 2° from a": 2.2, "along b": 28, "at 2° from the normal to the ab plane": 49}, "electron_density_of_states_mass_mₑ": 9.6, "effective_density_of_conduction_states_at_300_K_per_cm3": 7.5e+20, "conduction_bottom_at": "zone-boundary point k = (0.5, 0, 0)", "distance_to_the_next_conduction_band_eV": 0.0, "hole_mass_mₑ": 40, "hole_masses_by_direction_mₑ": {"along b": 28, "along a": 33, "normal to the ab plane": "over 50"}, "hole_density_of_states_mass_mₑ": 22, "effective_density_of_valence_states_at_300_K_per_cm3": 2.5e+21, "valence_top_at": "near k = (0.19, 0, −0.48)", "distance_to_the_next_valence_band_eV": 0.0}, "ground_state": {"method": "r²SCAN", "program": "dft", "energy_above_hull_meV_per_atom": 4, "magnetic_order": "none"}, "notes_on_the_results": {"notes": ["Holes, whose edge lies at a point near k = (0.19, 0, −0.48): 28.4 mₑ along b, 32.9 along a and 110 normal to the ab plane, with a harmonic mean of 40.3. Their density-of-states mass, with all bands and valleys, is 21.7 mₑ. At the edge's own wavevector, the next band lies 0.06 eV lower. Among the states within 0.1 eV of the edge, that vertical distance falls to zero."], "on_the_method": {"known_error": "We have no test on bands as narrow as its electrons' and holes', whose masses depend strongly on the functional, and whose real carriers often hop as small polarons."}}, "run_times": {"this_property": ["r²SCAN single point with band energies, 4 runs (36 atoms, 24 k-points): from 16 s (bands at 50 k-points) to 58 s (bands at 320 k-points) on 16 vCPUs (AMD EPYC), summing to 3.0 min.", "r²SCAN single point with band energies (36 atoms, 24 k-points, bands at 1 k-point): 23 s on 4 vCPUs (AMD EPYC).", "BoltzTraP2, band interpolation and Boltzmann transport (36 atoms, 8 bands, 301 irreducible k-points): 4 s on 4 vCPUs (Intel Xeon).", "Together these used 50 vCPU-minutes."]}}